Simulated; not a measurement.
{"formula": "TlAgMoO5", "space_group": "C2/c", "property": "orbital make-up of the electronic states", "method": {"name": "r²SCAN, with Löwdin's projections of the states", "program": "our DFT code", "known_error": "In our tests on 61 crystals, our DFT code and VASP agreed within 0.05 eV on a centre and 1 point on a share nine times in ten, but another choice of orbitals often changes a share by 10 to 60% of itself, and typically moves a centre by 0.1 eV, or by 0.3 for an early metal's d and 0.7 for a metal's p."}, "notes": ["Our DFT code projects the states on free atoms' orbitals, made orthogonal by Löwdin's method, and our own script averages over energy, so counts and shares are approximate.", "A shell's centre is the mean energy of the middle 80% of its filled states, over all its element's atoms, and its marks are the means around their 10% and 90% points. Its count includes its share of the bonds, so a formally empty shell has one too.", "What a shell has below the lowest energy that is counted, as in the 2s bands of N, O and F, is left out, so its count can be short.", "Energies are from the valence-band top, and states are counted down to −12 eV, or −17 for Tl 6s. A shell may have gaps between its marks, so its centre is a mean and needn't be a level. Weight in a distant band can pull a mark far out, and the centre too.", "The shares of the highest filled and the lowest empty state are means over any states that are degenerate with them. Those within 0.3 eV can differ, since a flatter band nearby can outweigh that state.", "The rest of the states lies in shells that aren't named, such as most elements' outer s, or in no orbital, as between the atoms. Most metals' empty p shells aren't projected on, so their neighbours' counts and shares take in part of that weight.", "These states are calculated without spin–orbit coupling, which would split Tl 6p.", "The remaining notes are on the crystal's structure and ground state.", "r²SCAN puts Cu's and Ag's filled d levels too high, so such a compound's gap is typically 0.8 to 1.5 eV too narrow, and can close."], "structure": {"cell": {"a": 6.756, "b": 10.998, "c": 7.38, "beta": 112.06}, "sites": [["Tl", "4a", 0, 0, 0], ["Ag", "4e", 0, 0.2978, 0.25], ["Mo", "4e", 0, 0.708, 0.25], ["O", "4e", 0, 0.08, 0.25], ["O", "8f", 0.1475, 0.1968, 0.6477], ["O", "8f", 0.1717, 0.3845, 0.9368]], "relaxed_in": "r²SCAN", "starting_structure": "a calculated one from the Alexandria database"}, "values": {"filled_shells": {"Tl 6s": {"electrons_per_atom": 0.8, "centre_eV": -5.66, "lower_mark_eV": -6.9, "upper_mark_eV": -2.2}, "Tl 6p": {"electrons_per_atom": 0.7, "centre_eV": -4.02, "lower_mark_eV": -6.1, "upper_mark_eV": -1.6}, "Ag 4d": {"electrons_per_atom": 9.8, "centre_eV": -1.55, "lower_mark_eV": -3.4, "upper_mark_eV": -0.4}, "Mo 4d": {"electrons_per_atom": 3.4, "centre_eV": -4.86, "lower_mark_eV": -5.8, "upper_mark_eV": -3.0}, "O 2p": {"electrons_per_atom": 4.8, "centre_eV": -3.16, "lower_mark_eV": -5.6, "upper_mark_eV": -1.2}}, "shares_within_0.3_eV_of_the_valence_band_top_percent": {"Ag 4d": 56, "O 2p": 31, "Mo 4d": 3, "Tl 6s": 1, "Tl 6p": 1, "the rest": 8}, "shares_within_0.3_eV_of_the_conduction_band_bottom_percent": {"Tl 6s": 35, "O 2p": 27, "Mo 4d": 14, "Ag 4d": 3, "Tl 6p": 1, "the rest": 20}, "shares_of_the_highest_filled_state_percent": {"Ag 4d": 53, "O 2p": 36, "Tl 6s": 1, "Mo 4d": 1, "Tl 6p": 1, "the rest": 8}, "shares_of_the_lowest_empty_state_percent": {"Tl 6s": 36, "O 2p": 29, "Mo 4d": 22, "Ag 4d": 3, "the rest": 11}}, "ground_state": {"method": "r²SCAN", "program": "our DFT code", "energy_above_hull_meV_per_atom": 43, "magnetic_order": "none"}, "run_times": {"this_property": ["Our DFT code, r²SCAN single point with density of states (16 atoms, 100 k-points, 800-point k-mesh for the density of states): 37 s on 16 vCPUs (Intel Xeon)."]}}